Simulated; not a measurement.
{"formula": "SrO", "space_group": "Fm-3m", "property": "the electronic and static permittivities, Born charges and optical vibrations at Γ", "method": {"name": "the dielectric response, starting from the crystal as relaxed in r²SCAN+D3", "program": "our DFT code", "run_in": "r²SCAN+D3", "as_run": ["Our DFT code calculated the response to a field and the vibrations at Γ by perturbation theory in r²SCAN+D3, for the relaxed crystal."], "by_quantity": ["birefringence: r²SCAN+D3, of the electrons alone, at long wavelengths; in size", "refractive index: r²SCAN+D3, of the electrons alone, at long wavelengths"], "in_general": "Perturbation theory gives the electronic permittivity and, except in most magnets, the Born charges. Where it can't take the ground state's functional, another stands in. Harmonic vibrations give the ions' part. Against measurements, r²SCAN's electronic permittivity was typically 5% off (HSE06's 2%), at worst 31% high or 66% low, and the top frequency 3%. Across 120 crystals, r²SCAN's static permittivity was typically 4% off below 20, and 21% above. Our DFT code gives the electrons' response and force constants. A repeat uses VASP. Our own scripts take slopes where runs give only forces or Berry phases, impose symmetry and sum rules, find the modes, and apply Gonze and Lee's formulas."}, "notes": ["Our DFT code calculated the response to a field and the vibrations at Γ by perturbation theory in r²SCAN+D3, for the relaxed crystal."], "structure": {"cell": {"a": 5.139}, "sites": [["Sr", "4a", 0, 0, 0], ["O", "4b", 0.5, 0.5, 0.5]], "relaxed_in": "r²SCAN+D3", "starting_structure": "a measured one from the Crystallography Open Database"}, "values": {"electronic_permittivity": 3.52, "static_permittivity": 16.4, "refractive_index": 1.877, "birefringence": 0, "lowest_optical_vibration_at_Γ_in_cm⁻¹": 221, "highest_vibration_at_Γ_without_the_longitudinal_shift_in_cm⁻¹": 221, "highest_vibration_at_Γ_with_the_longitudinal_shift_in_cm⁻¹": 476}, "notes_on_the_results": {"notes": ["Electronic permittivity ε∞, with the ions held: 3.52. Well below the gap and above the vibrations, the mean gives a refractive index of 1.877.", "Born charges in e, as means over directions: Sr +2.42, O −2.42.", "Static permittivity, with the ions free and the cell held: 16.4. The ions' part comes from the vibration at 221 cm⁻¹, whose kinetic energy is 85% O and 15% Sr.", "Optical vibrations at Γ, without the longitudinal shift, in cm⁻¹: 221* (×3). Those marked * are infrared-active. With the field that a long polar wave brings, the highest frequency in any direction is 476 cm⁻¹."]}, "run_times": {"this_calculation": ["Our DFT code, r²SCAN+D3 DFPT Γ-point phonons, permittivity and Born charges with their ground state (2 atoms, 7×7×7 k-mesh, 8×8×8 k-mesh for the field's response in a reduced basis): 25 s on 4 vCPUs (Intel Xeon)."]}}